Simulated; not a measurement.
{"formula": "PuOF2", "space_group": "C2/c", "property": "orbital make-up of the electronic states", "method": {"name": "r²SCAN+U (U = 1 eV on Pu), with Löwdin's projections of the states", "program": "dft", "known_error": "We haven't tested it with a U on an f shell, and without a U another choice of orbitals often changes a share by 10 to 60% of itself, and typically moves a centre by 0.1 eV, or by 0.3 for an early metal's d and 0.7 for a metal's p."}, "notes": ["The DFT code projects the states on free atoms' orbitals, made orthogonal by Löwdin's method, and our own script averages over energy, so counts and shares are approximate.", "A shell's centre is the mean energy of the middle 80% of its filled states, over all its element's atoms, and its marks are the means around their 10% and 90% points. Its count includes its share of the bonds, so a formally empty shell has one too.", "What a shell has below the lowest energy that is counted, as in the 2s bands of N, O and F, is left out, so its count can be short.", "Energies are from the valence-band top, and states are counted down to −12 eV. A shell may have gaps between its marks, so its centre is a mean and needn't be a level. Weight in a distant band can pull a mark far out, and the centre too.", "The U lowers the filled states of the shell that it acts on and raises the empty ones, so these figures depend on its size.", "In reality the 5f states of Pu are much changed by spin–orbit coupling and by correlation, which are left out, so their figures are only a rough guide.", "The shares of the highest filled and the lowest empty state are means over any states that are degenerate with them. Those within 0.3 eV can differ, since a flatter band nearby can outweigh that state.", "The rest of the states lies in shells that aren't named, such as most elements' outer s, or in no orbital, as between the atoms. Most metals' empty p shells aren't projected on, so their neighbours' counts and shares take in part of that weight.", "The d shell of Pu is wide enough to take in part of the neighbours' states, so its weight in the filled states can be too high.", "The remaining notes are on the crystal's structure and ground state.", "r²SCAN+U can choose the wrong magnetic order, or give one to a crystal that really has none."], "caution": "The crystal's structure or ground state is in some doubt; see the notes after the results.", "values": {"filled_shells": {"Pu 6d": {"electrons_per_atom": 1.2, "centre_eV": -3.96, "lower_mark_eV": -5.0, "upper_mark_eV": -1.9}, "Pu 5f": {"electrons_per_atom": 4.6, "centre_eV": -1.62, "lower_mark_eV": -3.7, "upper_mark_eV": -0.5}, "O 2p": {"electrons_per_atom": 4.7, "centre_eV": -2.52, "lower_mark_eV": -4.2, "upper_mark_eV": -1.0}, "F 2p": {"electrons_per_atom": 5.5, "centre_eV": -3.77, "lower_mark_eV": -4.9, "upper_mark_eV": -2.5}}, "shares_within_0.3_eV_of_the_valence_band_top_percent": {"Pu 5f": 59, "O 2p": 30, "F 2p": 6, "Pu 6d": 2, "the rest": 3}, "shares_within_0.3_eV_of_the_conduction_band_bottom_percent": {"Pu 5f": 91, "O 2p": 4, "F 2p": 2, "Pu 6d": 1, "the rest": 2}, "shares_of_the_highest_filled_state_percent": {"Pu 5f": 51, "O 2p": 35, "F 2p": 9, "Pu 6d": 2, "the rest": 3}, "shares_of_the_lowest_empty_state_percent": {"Pu 5f": 98, "F 2p": 1, "the rest": 1}, "other_spins_edge_below_the_valence_band_top_eV": 1.1, "other_spins_edge_above_the_conduction_band_bottom_eV": 1.05, "top_and_bottom_have_opposite_spins": false}, "structure": {"cell": {"a": 7.131, "b": 9.203, "c": 4.262, "beta": 111.79}, "sites": [["Pu", "4e", 0, 0.1559, 0.25], ["O", "4e", 0, 0.9127, 0.25], ["F", "8f", 0.1623, 0.3568, 0.5635]], "relaxed_in": "r²SCAN+U (U = 1 eV on Pu)", "starting_structure": "a calculated one from the Alexandria database"}, "ground_state": {"method": "r²SCAN+U", "program": "dft", "energy_above_hull_meV_per_atom": 93, "magnetic_order": "ferromagnetic", "kind_of_order_is_decided_in_this_method": false}, "notes_on_the_results": {"notes": ["The remaining notes are on the crystal's structure and ground state.", "The ground state's moments on plutonium are the spins alone, without the orbital moments that spin–orbit coupling brings. The real moments on plutonium, and their order, may be quite different, or they may vanish.", "The magnetic order is undecided, since the lowest states are too close to rank with confidence.", "The gap depends on the order: in r²SCAN+U and on the same k-points, another state, with opposed spins and no net moment, has a gap that is 0.12 eV wider.", "The electrons with a U may settle in several states, and this is the lowest that a search found in this cell."]}, "run_times": {"this_property": ["r²SCAN+U single point with density of states (8 atoms, 175 k-points, 1,694-point k-mesh for the density of states, spin-polarised): 58 s on 16 vCPUs (Intel Xeon)."]}}